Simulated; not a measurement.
{"formula": "Y2InCl7", "space_group": "Pnma", "property": "spin–orbit splittings at the band edges", "method": {"name": "r²SCAN with spin–orbit coupling", "program": "dft", "known_error": "In our tests on 11 semiconductors with no atom heavier than tellurium, r²SCAN's split-off energies were typically 5% under the measured ones (in Carrier and Wei, arXiv:cond-mat/0403409), while its gaps are usually too narrow, and its spin splittings have had only one test against measurement (Sakano et al., arXiv:1205.3005)."}, "notes": ["The bands, and so the gap, were made self-consistent with spin–orbit coupling, with no atom moved.", "The crystal has an inversion, which with time reversal keeps every level twofold, so no band's spins are split.", "Coordinates of k are in the reciprocal axes of the conventional cell.", "The remaining notes are on the crystal's structure and ground state.", "The gap of a halide in r²SCAN+rVV10 is typically 25 to 35% too narrow, by our tests."], "values": {"r²SCAN_gap_without_the_coupling_eV": 4.04, "r²SCAN_gap_with_the_coupling_eV": 4.03, "valence_top_at": "near k = (0, 0.42, 0.5)", "conduction_bottom_at": "Γ", "valence_spin_splitting_meV": 0, "valence_spin_splitting_coefficient_α_eV_Å": 0, "conduction_spin_splitting_meV": 0, "conduction_spin_splitting_coefficient_α_eV_Å": 0}, "structure": {"cell": {"a": 12.439, "b": 6.867, "c": 12.61}, "sites": [["Y", "4c", 0.2336, 0.25, 0.0337], ["Y", "4c", 0.2488, 0.25, 0.3354], ["In", "4c", 0.039, 0.25, 0.6987], ["Cl", "4c", 0.4005, 0.25, 0.1812], ["Cl", "8d", 0.1113, 0.0098, 0.9139], ["Cl", "8d", 0.1268, 0.0084, 0.4539], ["Cl", "8d", 0.1696, 0.0026, 0.1871]], "relaxed_in": "r²SCAN+rVV10", "starting_structure": "a measured one from the Crystallography Open Database"}, "ground_state": {"method": "r²SCAN+rVV10", "program": "dft", "energy_above_hull_meV_per_atom": 0, "magnetic_order": "none"}, "notes_on_the_results": {"notes": ["Without the coupling, neither edge is a threefold level that lies clear of the other bands, so no split-off energy is given."]}, "run_times": {"this_property": ["r²SCAN single point (40 atoms, 8 k-points): 14 s on 4 vCPUs (AMD EPYC).", "r²SCAN single point (40 atoms, 54 k-points): 13 s on 16 vCPUs (AMD EPYC).", "r²SCAN single point with band energies, 3 runs (40 atoms, 8 k-points): from 15 s (bands at 16 k-points) to 27 s (bands at 47 k-points) on 16 vCPUs (AMD EPYC), summing to 65 s.", "r²SCAN+SOC single point with band energies (40 atoms, 8 k-points, with a search for the band edges over many further k-points): 48 s on 16 vCPUs (AMD EPYC).", "Together these used 35 vCPU-minutes."]}}